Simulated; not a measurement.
{"formula": "Ti4C2ON", "space_group": "R-3m", "property": "optical response and colour of a metal", "method": {"name": "r²SCAN", "program": "dft", "known_error": "In our tests on 21 metals, its reflectance near 633 nm missed the measured one by 4 percentage points in the median, but by 19 to 28 in copper, TiN and AuAl₂, and in an earlier test by 38 in VN."}, "notes": ["The spectrum is that of independent particles, without local fields or spin–orbit coupling. The free electrons' damping isn't calculated, but taken as 0.1 eV. The transitions between bands are smeared by 0.1 eV, and their lifetimes, which would smooth peaks and dips, are left out.", "A reflectance is a flat surface's at normal incidence, and the colour is that of its mirror reflection in daylight. They and ε are means over polarisations. The film is free-standing and has that mean ε, and the sunlight is AM1.5G. The sphere is far smaller than the wavelength, and a value for a range is a mean over photon energy. The dip is the lowest clear local minimum from 390 to 750 nm, and its place is only rough.", "The lowest plasmon is taken as the first energy at which ε₁ rises through zero with an ε₂ under 2, or under 5 if that zero is sharp. The strongest peak of energy loss can lie far higher. Over 8 eV ε₁ often grazes zero, so the plasmon can be many eV wide, and another zero could have counted. Its energy hasn't been tested against measurement."], "caution": "The crystal's structure or ground state is in some doubt; see the notes after the results.", "values": {"unscreened_plasma_energy_of_free_electrons_eV": 5.4, "least_unscreened_plasma_energy_over_polarisations_eV": 4.06, "polarisation_of_plasmon_and_onset": "across c", "lowest_plasmon_eV": 12.18, "interband_onset_eV": null, "reflectance_percent": {"450 nm": 29, "550 nm": 24, "633 nm": 39, "650 nm": 44}, "permittivity_at_633_nm": {"ε1": -1.6, "ε2": 4.8}, "dip_in_reflectance": {"wavelength_nm": 550, "reflectance_percent": 24}, "interband_ε2": {"0.5 eV": 23, "0.75 eV": 8.9, "1 eV": 9.6, "1.25 eV": 20, "1.5 eV": 7.8, "2 eV": 4.4, "3 eV": 8.9, "5 eV": 8.9}, "plasmonic_quality_−ε1/ε2_at_633_nm": 0.34, "colour_CIELAB": {"L*": 59, "a*": 12, "b*": -3, "C*": 13}, "sunlight_absorbed_by_an_opaque_piece_percent": 43, "daylight_through_a_10_nm_film_percent": 60, "width_of_hyperbolic_range_eV": 0.0, "absorption_of_a_small_sphere_in_water_um2_per_um3": {"400 to 700 nm": 21, "700 to 1350 nm": 9.0}, "mean_interband_ε2_from_800_to_2500_nm": 13}, "structure": {"cell": {"a": 3.023, "c": 30.012}, "sites": [["Ti", "6c", 0, 0, 0.1249], ["Ti", "6c", 0, 0, 0.3789], ["C", "6c", 0, 0, 0.2499], ["O", "3a", 0, 0, 0], ["N", "3b", 0, 0, 0.5]], "relaxed_in": "r²SCAN", "starting_structure": "a calculated one, made by putting other elements into a structure from the Materials Project or the Crystallography Open Database and relaxing it with the learned potential PET-OMat"}, "ground_state": {"method": "r²SCAN", "program": "dft", "energy_above_hull_meV_per_atom": 22, "magnetic_order": "none"}, "notes_on_the_results": {"notes": ["The free electrons' plasma energy is 5.40 eV (6.0 across c and 4.1 along c). The plasmon is given for light polarised across c, where the crystal conducts best. That polarisation's ε₁ first rises through zero at 2.01 eV, but with an ε₂ of 4.3 that is too damped to count as a plasmon. With such a loss a zero counts only if its width is under a fifth of its energy, and this one's width is 0.55 eV. The lowest zero that is sharp, or has little loss, is the plasmon at 12.18 eV.", "Up to 8 eV, the mean ε₂ of the transitions between bands has local peaks of 21 at 1.2 eV and 11 at 5.6 eV. For light polarised across c, the ε₂ of the transitions between bands is already over 1 at 0.3 eV, the lowest energy that is looked at, so no onset is given. A clear window, in which it stays under 1 just above the plasmon, is looked for only where the plasmon lies under 5 eV.", "At 633 nm, by axis, ε is −0.78 + 4.2i across c and −3.3 + 6.0i along c. Depending on the polarisation, it reflects 33% across c and 49% along c, a contrast of 16 points.", "Between 0.5 and 5 eV, a small sphere of it in water absorbs with its most prominent peak at 1.84 eV, where its cross-section for each volume is 39 μm² per μm³ and ε is −2.9 + 4.2i for the polarisation that absorbs most. The sphere's plasmon needs ε₁ near −3.5 and a small ε₂.", "From 5.86 eV to 6.72 eV, ε₁ is negative for one polarisation and positive for another, and that is the widest of several such stretches. But to count as hyperbolic it has to be larger in size than ε₂ in both, and no such range is 0.05 eV wide. Within that stretch it comes nearest at 6.02 eV, where ε is −1.5 + 10i across c and 1.2 + 8.6i along c.", "The remaining notes are on the crystal's structure and ground state.", "Another structure of this formula, one from Alexandria in space group P2/m, lies 14 meV per atom below the crystal."]}, "run_times": {"this_property": ["r²SCAN single point with independent-particle optics (8 atoms, 784 k-points, 48 empty bands): 25 min on 4 vCPUs (AMD EPYC)."]}}